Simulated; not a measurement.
{"material": "amorphous SiO₂/largely crystalline HfO₂ with an oxide layer of 75% Sr and 25% V", "family": "dipole layers between amorphous silica and largely crystalline hafnia", "design": {"dopant": "V", "codopant": "Sr", "share": 75}, "added_cations_1e14_per_cm2": {"Sr": 5.44, "V": 1.81}, "method": "Learned potentials made this structure. NEP89 quenched the two films, and PET-MAD relaxed them, and then, with every mass set to 25 u, melted the middle of the stack at 5000 K, held it at 3200 K for 4.5 ps, cooled it to 1400 K in 9 ps and then to 100 K, and relaxed it. r²SCAN at 500 eV (PAW, Γ point, dipole correction) then relaxed it for up to 12 steps, towards 0.12 eV/Å. Atoms tagged 0 stayed where the potentials put them, and those tagged 2 moved as one body. The undoped stacks' and crystalline oxides' values were calculated beforehand in the DFT code, with the same PAW files. A threshold shift is the vacuum step of a blank, which is the same stack with a layer of HfO₂, less this stack's.", "check_against_measurements": "This method missed its check: for six elements, differences between mean shifts were 0.32 V off, where 0.25 was allowed and predicting no change gives 0.44. That supports a large change's direction, and not its size. The other quantities are unchecked. Measured with Sr alone, in other stacks: the most negative of five caps of unknown dose (Kirsch et al., Applied Physics Letters, 2008), whose shifts were 0.25 to 0.6 V in size (Sivasubramani et al., VLSI Symposium 2007). No measured shift was compared for V.", "limits": "There is no silicon channel, gate metal or fixed charge, and the layer was put at the interface by hand. The potentials have no explicit long-range electrostatics. PET-MAD's energies favour large dipoles more than r²SCAN's do, so it probably exaggerates differences between layers. The slab's free faces can set its gap. The melt's height is fixed by an assumed volume for each oxide, which the added thickness mostly repeats.", "note": "This is one small glass. Its step scatters from glass to glass by 0.6 to 1.2 V, depending on the layer, so only the mean of many is a prediction. A state's shares are as the DFT code divides it among the atoms, and another division would give other shares.", "zero_of_the_shifts": "The blank only adds HfO₂ to HfO₂, which should shift nothing, yet its vacuum step lies 0.26 ± 0.05 V from that of the stack with no layer, for an unknown cause. So the zero of these shifts is unsure by about that much, and those from the blank were mostly more negative than the measured ones.", "threshold_shift_of_all_cells_V": {"mean": -0.966, "standard_error": 0.083, "cells": 128, "mean_from_the_stack_with_no_layer": -0.702}, "r2SCAN": {"vacuum_step_hafnia_less_silica_eV": 0.716, "slab_gap_eV": 2.708, "highest_filled_state_shares": {"O": 0.95, "Si": 0.0, "Hf": 0.05, "Sr": 0.0, "V": 0.0}, "lowest_empty_state_shares": {"O": 0.29, "Si": 0.0, "Hf": 0.03, "Sr": 0.01, "V": 0.68}, "threshold_shift_V": -2.66, "largest_force_left_eV_per_angstrom": 0.254, "dopants": {"Sr": {"effective_coordination_number": 5.42, "oxygen_bond_angstrom": 2.53, "share_of_its_oxygens_on_Si": 0.41, "share_of_its_oxygens_on_Hf": 0.52}, "V": {"effective_coordination_number": 3.89, "oxygen_bond_angstrom": 1.71, "share_of_its_oxygens_on_Si": 0.0, "share_of_its_oxygens_on_Hf": 0.62}}, "Si_O_Si_bridges": 45, "oxygens_on_one_Si": 6, "O_O_bonds": 0}, "structure_from_the_learned_potentials": {"cell_angstrom": [10.5, 10.5, 29.0], "elements": "O O O O O Si Si O Si Si Si Si O O O O O O Si O O O Si O Si Si O Si Si O O O O O O Si O O O O Si O O O O Si Si Si O O O Si Si Si O O O O O O O Si O O O Si O O Si Si O O Hf Hf O Hf Hf O Hf O O O O O Hf O O O O Hf O O Hf Hf Hf Hf Hf O Hf O O Hf Hf O O O O O O O O Hf O O Hf O Hf O O O O O Hf O O Hf O O O O O Hf O O O O Hf O Hf O O O Hf O O Sr O Sr Sr O V O O Sr O O Sr Sr O V O O O", "tags": "1110001010101101001111000100110001011100111010110101001111011100011100002121211222111211111221211111222121112222222222212111111221222111211212221111111111111111111", "positions_angstrom": [[7.676, 0.503, 10.018], [8.919, 6.872, 9.728], [8.738, 2.354, 16.167], [3.056, 2.138, 5.137], [9.836, 2.84, 7.43], [6.588, 8.017, 8.387], [0.475, 6.514, 12.207], [6.633, 6.939, 7.183], [2.275, 8.296, 8.949], [5.746, 5.693, 6.695], [5.855, 3.66, 11.136], [9.728, 3.36, 5.876], [9.761, 9.483, 10.206], [3.715, 1.559, 13.306], [7.892, 8.933, 8.232], [3.226, 0.792, 10.887], [4.562, 0.267, 6.304], [6.863, 2.815, 7.37], [5.371, 6.588, 10.91], [1.936, 2.838, 11.786], [7.076, 2.721, 11.603], [6.294, 7.453, 9.868], [1.737, 2.535, 5.971], [1.404, 1.349, 7.047], [3.181, 6.99, 6.55], [10.403, 6.79, 9.31], [0.522, 5.616, 8.379], [4.098, 9.515, 7.171], [0.564, 9.312, 11.184], [3.853, 9.384, 12.782], [2.936, 9.624, 8.323], [5.341, 8.984, 8.06], [10.031, 4.957, 6.001], [0.85, 0.307, 11.773], [1.696, 6.51, 6.149], [1.71, 1.402, 10.931], [1.956, 8.775, 10.495], [1.854, 6.092, 12.853], [3.284, 7.019, 8.185], [5.412, 4.876, 8.056], [4.158, 0.373, 12.21], [0.863, 1.727, 9.529], [6.301, 5.211, 11.081], [1.871, 3.975, 6.739], [4.444, 3.635, 11.924], [6.883, 3.196, 5.775], [2.658, 5.825, 14.238], [3.26, 3.066, 12.87], [3.531, 8.483, 6.048], [3.056, 4.183, 14.015], [0.426, 2.668, 5.015], [4.732, 8.144, 13.485], [5.512, 3.273, 8.17], [0.095, 1.511, 8.002], [0.817, 6.303, 10.615], [0.144, 8.187, 12.308], [0.734, 7.995, 8.51], [9.703, 5.762, 12.754], [6.562, 4.777, 5.646], [5.712, 0.488, 11.784], [8.33, 0.761, 12.66], [8.667, 10.063, 9.115], [9.449, 0.382, 7.905], [4.343, 6.039, 5.97], [8.344, 2.953, 5.168], [7.256, 1.034, 11.557], [5.377, 2.979, 9.72], [3.872, 6.321, 10.634], [0.892, 5.282, 6.841], [4.426, 1.811, 5.928], [4.299, 2.592, 7.351], [5.72, 2.302, 5.08], [7.358, 1.774, 23.555], [0.44, 2.912, 19.926], [2.105, 0.63, 23.974], [0.368, 7.913, 19.807], [3.858, 1.78, 23.554], [5.626, 9.418, 20.326], [9.213, 0.072, 18.351], [2.102, 5.884, 23.982], [0.355, 3.034, 21.976], [9.105, 8.324, 23.924], [7.394, 6.487, 18.408], [5.633, 6.828, 20.254], [3.873, 2.811, 19.776], [5.61, 0.63, 23.978], [5.705, 8.794, 14.534], [0.5, 9.308, 18.261], [3.786, 1.313, 18.251], [7.43, 2.554, 19.891], [8.965, 9.412, 20.016], [0.353, 5.559, 22.168], [3.853, 7.034, 23.552], [2.154, 0.058, 18.664], [9.106, 9.691, 22.446], [5.638, 5.392, 18.683], [7.288, 7.948, 19.869], [4.271, 3.9, 18.14], [9.034, 5.392, 18.679], [9.097, 6.859, 20.198], [9.103, 5.882, 23.985], [0.354, 1.777, 23.555], [5.607, 9.695, 22.449], [7.378, 1.021, 18.454], [5.605, 5.886, 23.982], [3.739, 9.318, 18.366], [2.063, 9.47, 20.346], [1.966, 1.609, 19.928], [7.358, 0.309, 22.157], [5.605, 3.072, 23.929], [9.106, 3.068, 23.938], [2.104, 9.698, 22.446], [2.102, 8.325, 23.918], [0.354, 8.285, 21.965], [7.356, 7.031, 23.554], [0.354, 0.312, 22.16], [9.105, 4.441, 22.463], [7.365, 3.032, 21.976], [5.601, 8.326, 23.924], [5.829, 0.293, 16.502], [3.856, 8.286, 21.966], [5.556, 4.154, 20.364], [6.895, 9.178, 16.142], [2.126, 4.113, 20.25], [9.364, 1.625, 19.791], [5.454, 0.096, 18.59], [0.068, 3.826, 18.064], [7.36, 8.281, 21.968], [3.854, 5.558, 22.169], [8.776, 9.708, 16.532], [3.859, 0.312, 22.162], [5.605, 4.446, 22.46], [2.107, 3.071, 23.93], [6.65, 8.868, 18.089], [9.181, 4.148, 20.339], [7.357, 3.872, 18.431], [0.353, 7.033, 23.552], [6.083, 5.285, 16.48], [3.863, 7.882, 19.819], [9.104, 0.625, 23.976], [2.088, 6.944, 19.919], [7.357, 5.558, 22.168], [2.102, 4.444, 22.458], [3.857, 3.034, 21.972], [0.066, 6.63, 18.175], [2.211, 5.398, 17.884], [3.896, 6.887, 14.087], [8.104, 7.42, 12.014], [10.231, 7.555, 16.031], [1.8, 6.11, 15.53], [10.296, 2.657, 16.667], [0.423, 1.225, 17.546], [7.397, 4.583, 14.294], [6.12, 2.724, 16.536], [5.573, 1.641, 20.024], [8.929, 5.279, 16.466], [9.129, 3.096, 13.58], [2.56, 4.706, 9.819], [5.649, 7.461, 12.277], [7.491, 5.649, 15.596], [4.168, 6.646, 18.239], [7.799, 7.345, 15.204], [0.598, 3.026, 15.286]]}, "structure_after_r2SCAN": {"cell_angstrom": [10.5, 10.5, 29.0], "elements": "O O O O O Si Si O Si Si Si Si O O O O O O Si O O O Si O Si Si O Si Si O O O O O O Si O O O O Si O O O O Si Si Si O O O Si Si Si O O O O O O O Si O O O Si O O Si Si O O Hf Hf O Hf Hf O Hf O O O O O Hf O O O O Hf O O Hf Hf Hf Hf Hf O Hf O O Hf Hf O O O O O O O O Hf O O Hf O Hf O O O O O Hf O O Hf O O O O O Hf O O O O Hf O Hf O O O Hf O O Sr O Sr Sr O V O O Sr O O Sr Sr O V O O O", "tags": "1110001010101101001111000100110001011100111010110101001111011100011100002121211222111211111221211111222121112222222222212111111221222111211212221111111111111111111", "positions_angstrom": [[7.698, 0.371, 10.009], [8.88, 6.836, 9.739], [8.739, 1.366, 15.868], [3.056, 2.138, 5.137], [9.836, 2.84, 7.43], [6.588, 8.017, 8.387], [0.606, 6.599, 12.313], [6.633, 6.939, 7.183], [2.277, 8.274, 8.934], [5.746, 5.693, 6.695], [6.006, 3.479, 11.082], [9.728, 3.36, 5.876], [9.9, 9.507, 10.131], [3.736, 1.418, 13.332], [7.892, 8.933, 8.232], [3.312, 0.654, 10.882], [4.562, 0.267, 6.304], [6.863, 2.815, 7.37], [5.337, 6.263, 10.653], [2.126, 2.762, 11.717], [7.283, 2.571, 11.42], [6.179, 7.317, 9.759], [1.737, 2.535, 5.971], [1.404, 1.349, 7.047], [3.181, 6.99, 6.55], [10.374, 6.758, 9.372], [0.522, 5.616, 8.379], [4.098, 9.515, 7.171], [0.616, 9.293, 11.184], [3.998, 9.278, 12.839], [2.936, 9.624, 8.323], [5.341, 8.984, 8.06], [10.031, 4.957, 6.001], [0.919, 0.294, 11.758], [1.696, 6.51, 6.149], [1.823, 1.324, 10.905], [2.015, 8.704, 10.499], [2.089, 6.284, 12.822], [3.284, 7.019, 8.185], [5.412, 4.876, 8.056], [4.232, 0.265, 12.226], [0.943, 1.741, 9.517], [6.439, 5.033, 10.932], [1.871, 3.975, 6.739], [4.759, 3.387, 12.078], [6.883, 3.196, 5.775], [2.796, 5.777, 14.21], [3.421, 2.956, 12.848], [3.531, 8.483, 6.048], [3.121, 4.141, 13.878], [0.426, 2.668, 5.015], [4.844, 7.938, 13.334], [5.512, 3.273, 8.17], [0.095, 1.511, 8.002], [0.737, 6.215, 10.704], [0.234, 8.222, 12.327], [0.733, 7.95, 8.549], [9.991, 5.852, 13.142], [6.562, 4.777, 5.646], [5.772, 0.447, 11.806], [8.373, 0.586, 12.65], [8.725, 10.002, 9.117], [9.449, 0.382, 7.905], [4.343, 6.039, 5.97], [8.344, 2.953, 5.168], [7.333, 0.9, 11.531], [5.391, 2.868, 9.692], [3.943, 5.686, 10.32], [0.892, 5.282, 6.841], [4.426, 1.811, 5.928], [4.299, 2.592, 7.351], [5.72, 2.302, 5.08], [7.208, 0.526, 23.296], [0.301, 1.691, 19.691], [1.955, -0.618, 23.715], [0.23, 6.683, 19.557], [3.707, 0.532, 23.296], [5.478, 8.158, 20.044], [8.974, -1.114, 18.23], [1.952, 4.636, 23.723], [0.204, 1.786, 21.717], [8.955, 7.076, 23.665], [7.242, 5.338, 18.043], [5.51, 5.595, 19.958], [3.71, 1.613, 19.528], [5.46, -0.618, 23.719], [6.265, 8.349, 13.937], [0.274, 8.121, 18.036], [3.607, 0.117, 18.064], [7.254, 1.437, 19.635], [8.842, 8.203, 19.887], [0.202, 4.311, 21.909], [3.702, 5.786, 23.293], [1.991, -1.155, 18.444], [8.955, 8.443, 22.187], [5.504, 4.194, 18.398], [7.166, 6.736, 19.619], [4.144, 2.697, 17.873], [8.875, 4.21, 18.4], [8.936, 5.623, 19.916], [8.952, 4.634, 23.726], [0.204, 0.529, 23.296], [5.456, 8.447, 22.19], [7.203, -0.012, 18.142], [5.454, 4.638, 23.723], [3.615, 8.126, 18.133], [1.907, 8.199, 20.078], [1.793, 0.358, 19.737], [7.207, -0.939, 21.898], [5.454, 1.824, 23.67], [8.956, 1.82, 23.679], [1.954, 8.45, 22.187], [1.952, 7.077, 23.659], [0.204, 7.037, 21.706], [7.205, 5.783, 23.295], [0.204, -0.936, 21.901], [8.954, 3.193, 22.204], [7.214, 1.784, 21.717], [5.451, 7.078, 23.665], [5.536, -0.878, 16.311], [3.706, 7.038, 21.707], [5.45, 2.927, 20.079], [6.941, 8.304, 15.906], [1.979, 2.88, 19.964], [9.186, 0.42, 19.563], [5.3, -1.079, 18.402], [-0.085, 2.67, 17.837], [7.21, 7.033, 21.709], [3.704, 4.31, 21.91], [8.755, 8.89, 16.181], [3.708, -0.936, 21.903], [5.455, 3.198, 22.201], [1.957, 1.823, 23.671], [6.921, 7.926, 17.909], [9.012, 2.935, 20.062], [7.221, 2.743, 18.135], [0.203, 5.785, 23.293], [5.934, 4.024, 16.089], [3.719, 6.658, 19.553], [8.954, -0.623, 23.717], [1.945, 5.699, 19.596], [7.207, 4.31, 21.909], [1.952, 3.196, 22.2], [3.707, 1.786, 21.714], [-0.101, 5.439, 17.878], [2.078, 4.256, 17.523], [4.053, 6.853, 14.275], [7.783, 6.564, 12.618], [10.161, 6.681, 15.856], [1.879, 5.798, 15.484], [10.278, 1.483, 16.489], [0.296, 0.051, 17.394], [7.402, 4.214, 13.766], [6.003, 1.499, 16.335], [5.424, 0.432, 19.8], [8.792, 4.142, 16.064], [9.268, 2.554, 13.71], [2.244, 4.433, 9.769], [5.318, 7.063, 12.052], [7.329, 4.7, 15.39], [4.056, 5.462, 17.935], [7.562, 6.436, 15.22], [0.718, 2.008, 15.236]]}, "run_times": ["melt and quench of 2 cells with the learned potential PET-MAD, 64 runs (163 atoms): 2,560 to 5,248 s each on 4 vCPUs (AMD EPYC, Intel Xeon).", "r²SCAN relaxation, 128 runs (163 atoms): 107 to 1,574 s each on 16 vCPUs (AMD EPYC, Intel Xeon).", "HSE06 single point, 4 runs (163 atoms): 439 to 1,027 s each on 16 vCPUs (AMD EPYC, Intel Xeon)."]}